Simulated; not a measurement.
{"formula": "KBC9N3F5", "space_group": "P2_1/c", "property": "elastic stiffness", "method": {"name": "r²SCAN, from the stresses under strains of about 1% with the atoms relaxed, at 0 K", "program": "dft", "known_error": "In our tests of r²SCAN on semiconductors and insulators without moments, the bulk modulus was typically 6% from the measured one (167 crystals), and the shear modulus 4%, mostly too high (57)."}, "notes": ["The constants are the independent ones, in Voigt's notation, with x along a and y in the plane of a and b.", "The first three moduli are a polycrystal's, as Hill's means of Reuss's and Voigt's bounds, and they give the sound speeds and the Debye temperature. The hydrostatic bulk modulus is a single crystal's, in the limit of zero pressure. The minimum conductivity is Cahill's estimate of what vibrations alone would carry in the same solid fully disordered, at high temperature, and isn't the crystal's.", "An elastically stable crystal can still have unstable vibrations.", "The remaining notes are on the crystal's structure and ground state.", "The gap in r²SCAN is typically 20 to 30% too narrow, by our tests."], "values": {"bulk_modulus_GPa": 10.8, "shear_modulus_GPa": 4.4, "young_modulus_GPa": 11.5, "poisson_ratio": 0.32, "elastically_stable": true, "elastic_constants_GPa": {"C11": 21.1, "C12": 9.4, "C13": 8.7, "C22": 15.3, "C23": 5.2, "C33": 18.2, "C44": 3.1, "C55": 5.2, "C66": 4.1, "C15": 3.1, "C25": 1.0, "C35": 0.5, "C46": -0.3}, "density_g_per_cm3": 1.74, "hydrostatic_bulk_modulus_GPa": 10.4, "bulk_modulus_bounds_GPa": [10.4, 11.2], "shear_modulus_bounds_GPa": [4.1, 4.6], "universal_anisotropy_index": 0.58, "bulk_over_shear_modulus": 2.49, "young_moduli_along_x_y_z_GPa": [12.3, 11.0, 14.3], "linear_compressibilities_along_x_y_z_per_TPa": [16.1, 45.0, 35.0], "longitudinal_sound_speed_km_per_s": 3.09, "transverse_sound_speed_km_per_s": 1.58, "mean_sound_speed_km_per_s": 1.77, "debye_temperature_K": 215, "minimum_lattice_thermal_conductivity_W_per_m_K": 0.58}, "structure": {"cell": {"a": 11.896, "b": 12.887, "c": 7.586, "beta": 104.49}, "sites": [["K", "4e", 0.0702, 0.1613, 0.0228], ["B", "4e", 0.2012, 0.5491, 0.0796], ["C", "4e", 0.1192, 0.6269, 0.1529], ["C", "4e", 0.1525, 0.543, 0.8649], ["C", "4e", 0.1812, 0.0633, 0.6544], ["C", "4e", 0.3357, 0.5847, 0.1508], ["C", "4e", 0.3833, 0.5947, 0.3371], ["C", "4e", 0.4108, 0.6044, 0.0409], ["C", "4e", 0.4296, 0.1387, 0.2023], ["C", "4e", 0.4733, 0.1302, 0.3887], ["C", "4e", 0.498, 0.622, 0.4123], ["N", "4e", 0.0596, 0.6825, 0.2072], ["N", "4e", 0.11, 0.5349, 0.7112], ["N", "4e", 0.1635, 0.1446, 0.7053], ["F", "4e", 0.3184, 0.1625, 0.1338], ["F", "4e", 0.3171, 0.5754, 0.4528], ["F", "4e", 0.3744, 0.5977, 0.8595], ["F", "4e", 0.4033, 0.1462, 0.4986], ["F", "4e", 0.4605, 0.1305, 0.908]], "relaxed_in": "r²SCAN", "starting_structure": "a measured one from the Crystallography Open Database"}, "ground_state": {"method": "r²SCAN", "program": "dft", "energy_above_hull_meV_per_atom": 623, "magnetic_order": "none"}, "run_times": {"this_property": ["r²SCAN relaxation in a fixed cell for the elastic constants, 9 runs (76 atoms, 20 k-points): from 38 s (6 steps) to 3.3 min (7 steps) on 16 vCPUs, summing to 15 min."]}}